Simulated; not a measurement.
{"formula": "La2Au7Al12", "space_group": "P-3", "property": "Mössbauer parameters", "of": {"nucleus": "197Au"}, "method": {"name": "r²SCAN", "program": "dft", "known_error": "Those of linear gold(I) were 11 to 38% too small, and those of square-planar gold(III) up to 1.9 mm/s off, most of all where the measured one is near zero."}, "notes": ["Spin–orbit coupling is left out, which can move the gradients at and beside Au. In our tests it moved some heavy elements' by next to nothing, and Bi's in Bi₂Se₃ by over half.", "The line was fitted to shifts from −1.47 to +2.45 mm/s, so one outside that range may be further off."], "caution": "Some of these results are doubtful; see the notes after them.", "values": {"sites": {"Au1": {"isomer_shift_mm_per_s": null, "quadrupole_splitting_mm_per_s": 3.25, "Vzz_1e21_V_per_m2": 30.6, "asymmetry": 0, "Vzz_axis": "along c"}, "Au2": {"isomer_shift_mm_per_s": null, "quadrupole_splitting_mm_per_s": -0.38, "Vzz_1e21_V_per_m2": -3.46, "asymmetry": 0.54, "Vzz_axis": "at 61° to its shortest bond (to Al)"}}}, "structure": {"cell": {"a": 10.456, "c": 4.172}, "sites": [["La", "2d", "1/3", "2/3", 0.2376], ["Au", "1a", 0, 0, 0], ["Au", "6g", 0.1109, 0.4069, 0.7342], ["Al", "6g", 0.0552, 0.623, 0.7531], ["Al", "6g", 0.1199, 0.8529, 0.2336]], "relaxed_in": "r²SCAN", "starting_structure": "a calculated one from the Alexandria database"}, "ground_state": {"method": "r²SCAN", "program": "dft", "energy_above_hull_meV_per_atom": 61, "magnetic_order": "none"}, "notes_on_the_results": {"notes": ["The parameters are for atoms at rest. Velocities are for the γ ray of 77.3 keV. The splitting has the sign of eQVzz, for the ground level's tabulated quadrupole moment Q of +547 mb (Stone, IAEA, INDC(NDS)-0833, 2021). A site's number counts its element's sites in the structure's order.", "At Au1 the isomer shift comes out as +6.26 mm/s.", "At Au2 the isomer shift comes out as +5.20 mm/s.", "At Au2, a coarser mesh of k-points changes the quadrupole splitting by 0.06 mm/s.", "By Löwdin's projections in the DFT code, Au1's d orbitals hold 9.56 electrons, and dxy + dx²−y² − (dxz + dyz)/2 − dz² is −0.10, with z along the axis of Vzz; Au2's d orbitals hold 9.51 electrons, and dxy + dx²−y² − (dxz + dyz)/2 − dz² is +0.01, with z along the axis of Vzz. These counts move charge from anions to cations, so they compare only between sites with like neighbours, and to about 0.03 electron. A positive imbalance makes Vzz more positive, but uneven p orbitals, which aren't counted, often outweigh it.", "The isomer shift is against a source in Pt, from the density at the nucleus by a straight line that is fitted to the measured shifts of 12 sites. It misses those by nearly a fifth of their range, so the shift isn't given as a value."]}, "run_times": {"this_property": ["r²SCAN single point with electric field gradients (21 atoms, 468 k-points): 4.1 min on 4 vCPUs (Intel Xeon).", "r²SCAN single point with electric field gradients on a coarser k-mesh as a check (21 atoms, 300 k-points): 90 s on 4 vCPUs (Intel Xeon).", "r²SCAN single point (21 atoms, 300 k-points): 15 s on 16 vCPUs (AMD EPYC).", "Together these used 26 vCPU-minutes."]}}